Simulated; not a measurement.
{"formula": "CuPO4", "space_group": "Cc", "property": "effective masses", "method": {"name": "r²SCAN+rVV10 without spin–orbit coupling or phonons, as the bare bands' conductivity masses, averaged over each edge's carriers at 300 K", "program": "The DFT code and BoltzTraP2 26.3.1"}, "notes": ["A carrier's mass is the harmonic mean over directions.", "The distance to the next band is the least at one k-point, among the states within 0.1 eV of the edge.", "Coordinates of k are in the reciprocal axes of the conventional cell.", "The remaining notes are on the crystal's structure and ground state.", "In our tests on oxides and fluorides of Cu or Ag that is beyond divalent, the gap in r²SCAN+rVV10 was typically 45 to 65% narrower than HSE06's, which may itself be too wide."], "caution": "Some of these results are doubtful; see the notes after them.", "values": {"electron_mass_mₑ": 2.5, "electron_masses_by_direction_mₑ": {"at 6° from a": 0.97, "at 6° from the normal to the ab plane": 6.5, "along b": 32}, "electron_density_of_states_mass_mₑ": 6.7, "effective_density_of_conduction_states_at_300_K_per_cm3": 4.4e+20, "conduction_bottom_at": "zone-boundary point k = (0.5, 0.5, −0.5)", "distance_to_the_next_conduction_band_eV": 0.19, "hole_mass_mₑ": 3.3, "hole_masses_by_direction_mₑ": {"at 11° from a": 1.4, "at 11° from the normal to the ab plane": 8.9, "along b": 9.4}, "hole_density_of_states_mass_mₑ": 4.7, "effective_density_of_valence_states_at_300_K_per_cm3": 2.6e+20, "valence_top_at": "zone-boundary point k = (0, 1, 0)", "distance_to_the_next_valence_band_eV": 0.08}, "structure": {"cell": {"a": 5.18, "b": 9.601, "c": 5.778, "beta": 107.84}, "sites": [["Cu", "4a", 0, 0.1374, 0], ["P", "4a", 0.0962, 0.3699, 0.6467], ["O", "4a", 0.137, 0.2846, 0.8767], ["O", "4a", 0.1623, 0.2862, 0.4383], ["O", "4a", 0.3321, 0.0484, 0.0709], ["O", "4a", 0.3451, 0.4715, 0.6908]], "relaxed_in": "r²SCAN+rVV10", "starting_structure": "a calculated one from the Alexandria database"}, "ground_state": {"method": "r²SCAN+rVV10", "program": "dft", "energy_above_hull_meV_per_atom": 120, "magnetic_order": "none"}, "notes_on_the_results": {"notes": ["The gap of these bands, 0.79 eV, is well under HSE06's with spin–orbit coupling, 2.14, but HSE06 can overstate the gaps of such compounds, so either may be the nearer.", "The remaining notes are on the crystal's structure and ground state.", "The crystal's strongest bonds, judged by their lengths, formed layers before its relaxation, and now form a three-dimensional network.", "Another structure of this formula, one built by analogy with a form of AuPO₄, in space group C2/c, lies 38 meV per atom below the crystal."], "on_the_method": {"known_error": "We have no test on bands as narrow as its holes', whose masses depend strongly on the functional, and whose real carriers often hop as small polarons."}}, "run_times": {"this_property": ["r²SCAN+rVV10 single point with band energies, 5 runs (12 atoms, 180 k-points): from 11 s (bands at 129 k-points) to 28 s (bands at 320 k-points) on 16 vCPUs, summing to 1.7 min.", "BoltzTraP2, band interpolation and Boltzmann transport (12 atoms, 5 bands, 653 irreducible k-points): 18 s on 4 vCPUs (AMD EPYC).", "Together these used 28 vCPU-minutes."]}}